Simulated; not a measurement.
{"formula": "Ir2NbGa", "space_group": "P4/mmm", "property": "orbital make-up of the electronic states", "method": {"name": "r²SCAN, with Löwdin's projections of the states", "program": "our DFT code", "known_error": "In our tests on 61 crystals, our DFT code and VASP agreed within 0.05 eV on a centre and 1 point on a share nine times in ten, but another choice of orbitals often changes a share by 10 to 60% of itself, and typically moves a centre by 0.1 eV, or by 0.3 for an early metal's d and 0.7 for a metal's p."}, "notes": ["Our DFT code projects the states on free atoms' orbitals, made orthogonal by Löwdin's method, and our own script averages over energy, so counts and shares are approximate.", "A shell's centre is the mean energy of the middle 80% of its filled states, over all its element's atoms, and its marks are the means around their 10% and 90% points. Its count includes its share of the bonds, so a formally empty shell has one too.", "Energies are from the Fermi level, and states are counted down to −12 eV, or −17 for Nb 4d, Ga 4s and Ga 4p. A shell may have gaps between its marks, so its centre is a mean and needn't be a level. Weight in a distant band can pull a mark far out, and the centre too.", "Densities of states are of both spins, and are converged to about 5%, except beside narrow peaks and in dips. Those at the Fermi level are averaged over about 0.1 eV, so beside a steep edge they take in its tail.", "The rest of the states lies in shells that aren't named, such as most elements' outer s, or in no orbital, as between the atoms. Most metals' empty p shells aren't projected on, so their neighbours' counts and shares take in part of that weight.", "These states are calculated without spin–orbit coupling, which would split Ir 5d."], "values": {"filled_shells": {"Ir 5d": {"electrons_per_atom": 8.0, "centre_eV": -3.15, "lower_mark_eV": -5.5, "upper_mark_eV": -1.1}, "Nb 4d": {"electrons_per_atom": 4.1, "centre_eV": -2.74, "lower_mark_eV": -5.2, "upper_mark_eV": -0.4}, "Ga 4s": {"electrons_per_atom": 1.0, "centre_eV": -8.07, "lower_mark_eV": -10.9, "upper_mark_eV": -3.1}, "Ga 4p": {"electrons_per_atom": 2.3, "centre_eV": -4.9, "lower_mark_eV": -9.0, "upper_mark_eV": -1.2}}, "states_at_the_fermi_level_per_eV_per_atom": 0.39, "mean_states_per_eV_per_atom_in_ranges_from_the_fermi_level": {"−1.5 to 0 eV": 0.7, "−0.3 to 0 eV": 0.46, "0 to 0.3 eV": 0.35, "0 to 1.5 eV": 0.39}, "shares_at_the_fermi_level_percent": {"Nb 4d": 48, "Ir 5d": 38, "Ga 4p": 6, "Ga 4s": 1, "the rest": 7}, "states_at_the_fermi_level_per_eV_per_atom_of_its_element": {"Ir 5d": 0.3, "Nb 4d": 0.76, "Ga 4s": 0.01, "Ga 4p": 0.096}}, "structure": {"cell": {"a": 2.896, "c": 7.062}, "sites": [["Ir", "2g", 0, 0, 0.2706], ["Nb", "1c", 0.5, 0.5, 0], ["Ga", "1d", 0.5, 0.5, 0.5]], "relaxed_in": "r²SCAN", "starting_structure": "a calculated one from the Alexandria database"}, "ground_state": {"method": "r²SCAN", "program": "our DFT code", "energy_above_hull_meV_per_atom": 23, "magnetic_order": "none"}, "notes_on_the_results": {"notes": ["Within 1.5 eV of the Fermi level the density of states, per eV and atom and averaged over about 0.1 eV, is highest (0.86) at the upper end of that range. Within 1.5 eV of the Fermi level it is lowest (0.21) at +0.95 eV."]}, "run_times": {"this_property": ["Our DFT code, r²SCAN single point with density of states (4 atoms, 720 k-points, 5,290-point k-mesh for the density of states): 30 s on 4 vCPUs (Intel Xeon)."]}}